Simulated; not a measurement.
{"formula": "Tl2Hg3Se4", "space_group": "C2/c", "property": "an insulator's quasiparticle gap, as photoemission measures it", "method": {"name": "a repeat of G₀W₀, starting from the crystal as relaxed in r²SCAN+rVV10", "program": "VASP 6.6.1", "settings": {"start": "r²SCAN"}, "as_run": ["G₀W₀ was repeated only on a coarser k-mesh and with the smaller bases, with no estimate of the repeat's own error. The corrections for finer meshes and for the largest basis are our DFT code's in both results, and are unchecked."], "by_quantity": ["band gap, least direct gap: G₀W₀ from r²SCAN"], "the_first_calculation_in_general": "One step of many-body perturbation theory corrects a starting functional's band edges for screened exchange and correlation. Excitons, phonons and spin–orbit coupling, which usually lower absorption edges, are left out. Started from r²SCAN it averaged 0.1 eV above 24 simple solids' measured gaps, and started from HSE06 0.3, scattering by 0.2. From r²SCAN, shallow filled d levels left gaps too narrow, by 1.4 eV in CuCl and 0.5 in ZnO, probably partly because our basis is incomplete. Our DFT code calculates the quasiparticle levels. Our own scripts extrapolate them in plane waves and k-points, interpolate the corrections onto the crystal's denser bands, and for heavy atoms may estimate spin–orbit coupling from its effect in r²SCAN."}, "caution": "Some of these results are doubtful; see the notes after them.", "structure": {"cell": {"a": 12.01, "b": 6.972, "c": 13.282, "beta": 116.2}, "sites": [["Tl", "8f", 0.1661, 0.0861, 0.0472], ["Hg", "4e", 0, 0.1349, 0.25], ["Hg", "8f", 0.0572, 0.3802, 0.6528], ["Se", "8f", 0.0987, 0.3597, 0.4325], ["Se", "8f", 0.1839, 0.1026, 0.7624]], "relaxed_in": "r²SCAN+rVV10", "starting_structure": "a measured one from the Crystallography Open Database"}, "values": {"band_gap_by_G₀W₀_from_r²SCAN_in_eV": 1.97, "least_direct_gap_by_G₀W₀_from_r²SCAN_in_eV": 2.05, "excess_of_the_least_direct_gap_over_the_band_gap_by_G₀W₀_from_r²SCAN_in_eV": 0.08}, "notes_on_the_results": {"notes": ["VASP repeated G₀W₀ from r²SCAN on the ground state's structure, with its own PAW files, on 3 k-points. A band edge lies off that mesh, so the two codes are taken to differ there as they do on it. VASP also repeated the runs that extrapolate the basis, up to a cutoff of 165 eV in the screening, on a coarse mesh. The corrections for finer meshes and higher cutoffs are our DFT code's.", "Band gap by G₀W₀: 1.97 eV with VASP's runs in place of those of our DFT code, against 1.92 from our DFT code alone. The least direct gap is 2.05 eV, against 2.00.", "G₀W₀ was repeated only on a coarser k-mesh and with the smaller bases, with no estimate of the repeat's own error. The corrections for finer meshes and for the largest basis are our DFT code's in both results, and are unchecked."]}, "run_times": {"this_calculation": ["VASP, G₀W₀@r²SCAN quasiparticle energies with their ground state, 2 runs (18 atoms, 3 k-points): 37 min (1,424 bands, 105 eV screening cutoff) and 48 min (1,328 bands, 100 eV screening cutoff) on 16 vCPUs.", "VASP, G₀W₀@r²SCAN quasiparticle energies with their ground state (18 atoms, 3 k-points, 2,580 bands, 165 eV screening cutoff): 62 min on 60 vCPUs (AMD EPYC).", "Together these used 85 vCPU-hours."]}}